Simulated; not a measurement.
{"formula": "KHf(CO3)(PO4)", "space_group": "P2_1", "property": "band gap", "method": {"name": "HSE06, without phonons or spin–orbit coupling, but for the values that name the coupling", "program": "dft"}, "notes": ["The change that spin–orbit coupling makes to the gap is from HSE06 made self-consistent with it.", "Coordinates of k are in the reciprocal axes of the conventional cell."], "caution": "The crystal's structure or ground state is in some doubt; see the notes after the results.", "structure": {"cell": {"a": 5.351, "b": 6.595, "c": 9.588, "beta": 83.1}, "sites": [["K", "2a", 0.4253, 0, 0.1278], ["Hf", "2a", 0.2295, 0.1198, 0.6607], ["C", "2a", 0.024, 0.1308, 0.9167], ["P", "2a", 0.215, 0.6223, 0.566], ["O", "2a", 0.0439, 0.1196, 0.488], ["O", "2a", -0.1047, 0.1424, 0.8083], ["O", "2a", -0.0674, 0.1203, 0.0402], ["O", "2a", 0.2388, 0.8097, 0.6571], ["O", "2a", 0.2471, 0.4347, 0.6554], ["O", "2a", 0.4157, 0.626, 0.438], ["O", "2a", 0.2732, 0.1293, 0.8763]], "relaxed_in": "r²SCAN", "starting_structure": "a calculated one from the Materials Project"}, "values": {"band_gap_eV": 6.84, "gap_type": "direct", "valence_top_at": "Γ", "conduction_bottom_at": "Γ", "least_direct_gap_eV": 6.84, "band_gap_with_spin_orbit_eV": 6.84, "least_direct_gap_with_spin_orbit_eV": 6.84}, "ground_state": {"method": "r²SCAN", "program": "dft", "energy_above_hull_meV_per_atom": 35, "band_gap_eV": 5.58, "band_gap_with_spin_orbit_eV": 5.51, "magnetic_order": "none"}, "notes_on_the_results": {"notes": ["The valence bands are as high at the zone-boundary point k = (0, 0, 0.5), to within 0.01 eV.", "The remaining notes are on the crystal's structure and ground state.", "The crystal's relaxation moved far from the starting structure."], "on_the_method": {"known_error": "In our tests on 19 crystals other than halides to which it gave over 6 eV, HSE06 missed the measured gap, mostly an edge of absorption, by 0.65 eV on average, and was usually too narrow."}}, "run_times": {"this_property": ["HSE06 single point with band energies, 2 runs (22 atoms): 23 s (16 k-points, bands at 4 k-points) and 31 s (12 k-points, bands at 2 k-points) on 16 vCPUs (Intel Xeon).", "HSE06+SOC single point with band energies (22 atoms, 12 k-points, bands at 2 k-points): 2.0 min on 32 vCPUs (Intel Xeon).", "Together these used 80 vCPU-minutes."]}}